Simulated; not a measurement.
{"formula": "GdC2", "space_group": "I4/mmm", "property": "relaxed structure and ground state", "method": {"name": "vdW-DF-cx", "program": "VASP 6.6.1", "in_general": "The crystal is relaxed with density functional theory in VASP, a plane-wave PAW code, using vdW-DF-cx, a nonlocal van der Waals functional, with spin. DFT starts from a learned potential's guess (PET-MAD or PET-OMat) where that lies near the starting structure, and from the starting structure too where the guess goes far. A few collinear magnetic orders are tried wherever a moment survives, and the relaxation keeps the starting symmetry unless such an order lowers it. All this is at 0 K, for perfectly ordered crystals, without zero-point energy, spin–orbit coupling or a Hubbard U. VASP gives the energies, forces and stresses, and our own optimiser moves the atoms and the cell, with the stress corrected for the finite cutoff."}, "values": {"volume_Å3_per_atom": 14.12, "density_g_per_cm3": 7.11, "formation_energy_eV_per_atom": -0.278, "band_gap_eV": 0.0, "magnetic_order": "antiferromagnetic", "net_spin_moment_μB_per_formula_unit": 0.0, "largest_atomic_spin_moment_μB": 6.82}, "structure": {"cell": {"a": 3.686, "c": 6.237}, "sites": [["Gd", "2a", 0, 0, 0], ["C", "4e", 0, 0, 0.3956]], "relaxed_in": "vdW-DF-cx", "starting_structure": "a calculated one from the Materials Project", "before_relaxation": {"space_group": "I4/mmm", "cell": {"a": 3.723, "c": 6.265}, "sites": [["Gd", "2a", 0, 0, 0], ["C", "4e", 0, 0, 0.3968]]}}, "notes_on_the_results": {"notes": ["Relaxed GdC₂: space group I4/mmm, 3 atoms in the primitive cell, 14.12 Å³ per atom, 7.11 g/cm³", "Neighbours: Gd has 10 C (2 at 2.47 and 8 at 2.69 Å) and 4 Gd at 3.69 Å. C has 1 C at 1.30 Å and 5 Gd (1 at 2.47 and 4 at 2.69 Å).", "Formation energy: −0.278 eV per atom, from hcp Gd (space group P6_3/mmc, antiferromagnetic in vdW-DF-cx, unlike the real metal) and graphite (space group P6_3/mmc).", "Magnetism: antiferromagnetic, with no net moment. Spins are parallel out to 3.69 Å, and opposed in all of the Gd–Gd pairs at 4.06 Å and in none at 5.21 Å. The spins form alternating (001) layers, 3.1 Å apart. The moments within atomic spheres, whose radii are about 0.4 of each atom's shortest bond and so grow with it, are Gd ±6.82 μB.", "This is the lowest state found from seven collinear starts. On the structure relaxed from parallel spins, rougher runs with fewer k-points give the states these energies in meV per Gd, by the share of Gd–Gd pairs that are opposed: this order (none at 3.69 Å, all at 4.06 Å and none at 6.24 Å), −15.0; half at 3.69 Å, half at 4.06 Å and all at 6.24 Å, −7.6; half at 3.69 Å, half at 4.06 Å and none at 6.24 Å, −5.2; none at 3.69 Å, half at 4.06 Å and all at 6.24 Å, −1.0; all at 3.69 Å, half at 4.06 Å and none at 6.24 Å, −0.5; parallel, 0. With the full k-points, and relaxed only where that promised a gain, this state lies 14.4 meV per Gd below parallel spins. Relaxing this order promised next to no gain, so its structure is the one to which the parallel start relaxed. The list leaves out further states, from +2.8 up.", "Band gap (vdW-DF-cx): none, so it is a metal. The density of states at the Fermi level, averaged over about 0.1 eV, is 0.32 per eV per atom."]}, "run_times": {"this_calculation": ["VASP, vdW-DF-cx single point, 9 runs (spin-polarised): from 25 s (3 atoms, 576 k-points, light settings) to 2.4 min (6 atoms, 1,200 k-points) on 16 vCPUs, summing to 13 min.", "The learned potential PET-OMat, finite-difference Hessian to precondition DFT's relaxation, 2 runs (3 atoms): 9 s each on 4 vCPUs (Intel Xeon).", "VASP, vdW-DF-cx relaxation, 2 runs (3 atoms, spin-polarised, 3 steps): 79 s (432 k-points) and 4.1 min (2,400 k-points) on 16 vCPUs.", "VASP, vdW-DF-cx single point with band energies (6 atoms, 1,200 k-points, bands at 138 k-points, spin-polarised): 3.6 min on 16 vCPUs (AMD EPYC).", "Together these used 5.9 vCPU-hours."]}}